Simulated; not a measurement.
{"formula": "BaGa12O19", "space_group": "P6_3mc", "property": "Pockels effect", "method": {"name": "r²SCAN perturbation theory for χ⁽²⁾, the Raman tensors, the Born charges and the vibrations at Γ, in a clamped cell at 0 K and at low optical frequency", "program": "The DFT code, with our own scripts for combining those by Veithen, Gonze and Ghosez's formula", "known_error": "In our tests on ten bulk crystals with gaps over 1.5 eV in r²SCAN, a main entry was typically 16% from the measured one and 0.6 to 1.3 times it, but three or four times off against films of AlN and GaN, and other entries were rougher."}, "notes": ["r is in Voigt's notation, with x along a and z along c. Symmetry gives the entries that aren't listed, and all change sign in the inverted crystal.", "Each largest value is over all polarisations of the light and directions of the field. The field's sense, which isn't given, is the one that makes r positive, and its parts' signs follow that.", "A field E changes the refractive index n by −n³rE/2.", "The remaining notes are on the crystal's structure and ground state.", "The gap in r²SCAN is typically 20 to 30% too narrow, by our tests."], "structure": {"cell": {"a": 5.808, "c": 23.004}, "sites": [["Ba", "2b", "1/3", "2/3", -0.0004], ["Ga", "2a", 0, 0, 0.0109], ["Ga", "2a", 0, 0, 0.2511], ["Ga", "2b", "1/3", "2/3", 0.2782], ["Ga", "2b", "1/3", "2/3", 0.4402], ["Ga", "2b", "1/3", "2/3", 0.5616], ["Ga", "2b", "1/3", "2/3", 0.7237], ["Ga", "6c", 0.1675, 0.8325, 0.8594], ["Ga", "6c", 0.169, 0.831, 0.143], ["O", "2a", 0, 0, 0.1011], ["O", "2a", 0, 0, 0.3977], ["O", "2b", "1/3", "2/3", 0.196], ["O", "2b", "1/3", "2/3", 0.8056], ["O", "6c", 0.1549, 0.8451, 0.6984], ["O", "6c", 0.1557, 0.8443, 0.3021], ["O", "6c", 0.182, 0.818, 0.502], ["O", "6c", 0.4972, 0.5028, 0.1029], ["O", "6c", 0.4977, 0.5023, 0.8991]], "relaxed_in": "r²SCAN", "starting_structure": "a calculated one from the Materials Project"}, "values": {"largest_r_pm_per_V": 1.79, "largest_n3r_pm_per_V": 13.7, "largest_n3r_over_the_permittivity_along_the_field_pm_per_V": 0.89, "of_the_largest_r": {"light_polarised": "along c", "field": "along c", "electrons_part_pm_per_V": 0.06, "ions_part_pm_per_V": 1.73, "clamped_permittivity_along_the_field": 15.4, "vibrations_that_give_most": [{"frequency_cm-1": 93, "part_pm_per_V": 1.07, "kinetic_energy": "74% on Ga and 23% on Ba"}, {"frequency_cm-1": 130, "part_pm_per_V": 0.54, "kinetic_energy": "62% on Ba and 32% on Ga"}]}, "r_pm_per_V": {"r33": 1.79, "r13": 0.35, "r51": -0.03}, "electrons_parts_pm_per_V": {"r33": 0.06, "r13": -0.01, "r51": -0.01}, "ions_parts_pm_per_V": {"r33": 1.73, "r13": 0.36, "r51": -0.02}, "refractive_indices_for_light_polarised": {"across c": 1.991, "along c": 1.969}}, "ground_state": {"method": "r²SCAN", "program": "dft", "energy_above_hull_meV_per_atom": 0, "magnetic_order": "none"}, "notes_on_the_results": {"notes": ["The electrons' response keeps r²SCAN's own gap, which is about 3.0 eV on its k-mesh, though a mesh can miss the band edges. The cell is clamped, as above its acoustic resonances, so the part that a piezoelectric strain adds is left out.", "The product n³r is largest for about the same light and field as r.", "The ratio of n³r to the clamped permittivity along the field is largest for about the same light and field as r."]}, "run_times": {"this_property": ["r²SCAN DFPT Raman tensors and χ⁽²⁾ with their ground state (64 atoms, 9 k-points, 50-point k-mesh for the density and further k-points of its own for the field's response): 53 min on 16 vCPUs (Intel Xeon).", "r²SCAN DFPT Γ-point phonons, permittivity and Born charges with their ground state (64 atoms, 16 k-points, further k-points of its own for the field's response): 14 min on 4 vCPUs (Intel Xeon 6975P-C).", "Together these used 15 vCPU-hours."]}}